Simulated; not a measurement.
{"formula": "Ca3Pd7Ge4", "space_group": "C2/m", "property": "plasma frequency and Fermi velocity", "method": {"name": "r²SCAN", "program": "The DFT code and BoltzTraP2 26.3.1", "known_error": "In our tests on 28 metals, its plasma frequencies missed the measured ones by 13% in the median and were mostly too high, most of all in the magnets Fe and FeSn, at 1.7 and 2.6 times the measured."}, "notes": ["BoltzTraP2 interpolated the bands from 1789 irreducible k-points. The sums over the Fermi surface are at 300 K, without spin–orbit coupling. The plasma frequency is Drude's, unscreened. All electrons are taken to have one mean free path λ, which isn't calculated. Correlations that make electrons heavier are left out."], "values": {"plasma_frequency_eV": 3.1, "rms_fermi_velocity_1e5_m_per_s": 3.88, "resistivity_times_mean_free_path_1e-16_ohm_m2": 21.9, "lowest_plasma_frequency_eV": 2.75, "highest_plasma_frequency_eV": 3.58, "resistivity_times_mean_free_path_along_best_axis_1e-16_ohm_m2": 17.3, "resistivity_times_mean_free_path_along_worst_axis_1e-16_ohm_m2": 28.1}, "structure": {"cell": {"a": 15.736, "b": 4.103, "c": 9.519, "beta": 125.29}, "sites": [["Ca", "2a", 0, 0, 0], ["Ca", "4i", 0.3302, 0, 0.3354], ["Pd", "2c", 0, 0, 0.5], ["Pd", "4i", 0.1683, 0, 0.4228], ["Pd", "4i", 0.3054, 0, 0.9628], ["Pd", "4i", 0.4924, 0, 0.7228], ["Ge", "4i", 0.1116, 0, 0.8309], ["Ge", "4i", 0.3348, 0, 0.728]], "relaxed_in": "r²SCAN", "starting_structure": "a calculated one from the Alexandria database"}, "ground_state": {"method": "r²SCAN", "program": "dft", "energy_above_hull_meV_per_atom": 21, "magnetic_order": "none"}, "notes_on_the_results": {"notes": ["The plasma frequency is 3.58 eV along b, 2.91 at 6° from the normal to the bc plane and 2.75 at 6° from c, with a root mean square of 3.10. On their own k-mesh, these sums have 0.44 states per eV and atom at the Fermi level.", "The resistivity times λ is 17.3 × 10⁻¹⁶ Ω m² along b, 23.1 at 12° from the normal to the bc plane and 28.1 at 12° from c, with a harmonic mean of 21.9."]}, "run_times": {"this_property": ["r²SCAN single point with band energies, 8 runs (14 atoms, 200 k-points): from 18 s (bands at 85 k-points) to 43 s (bands at 895 k-points) on 16 vCPUs (AMD EPYC), summing to 4.9 min.", "BoltzTraP2, band interpolation and Boltzmann transport, 4 runs (14 atoms, 7 bands): from 3 s (85 irreducible k-points) to 15 s (1,789 irreducible k-points) on 4 vCPUs (AMD EPYC), summing to 26 s.", "Together these used 80 vCPU-minutes."]}}